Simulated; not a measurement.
{"formula": "Ba3Sc4O9", "space_group": "R-3m", "property": "point defect", "of": {"defect": "interstitial H"}, "method": {"name": "r²SCAN supercell at one k-point, searched from several starting structures in PBEsol, relaxed in VASP, given its energies by single points in our DFT code, corrected for its size, and set against HSE06's band edges", "program": "VASP 6.6.1 for the supercells' structures, with our DFT code for their energies, our DFT code for the band edges and the permittivity, and pydefect 0.10.1 for the correction", "known_error": "Hydrogen's levels were 0.07 eV from measured ones on average in eight semiconductors, though in wide gaps it came out deep where a shallow state is also seen; formation energies were 0.5 eV off for Schottky and Frenkel pairs, nearly all in halides, and a like calculation of neutral oxygen vacancies was 0.8 eV off. All those tests but the oxygen vacancies' had VASP's energies for the supercells, and not our DFT code's. The cells weren't relaxed again in our DFT code, which would usually change the energies only slightly."}, "notes": ["Charges from +1 to −1 were calculated, in a supercell of 64 atoms whose images lie 10.4 Å apart. There, at one mean-value k-point, away from Γ, VASP relaxed twelve defect structures with PBEsol, and then, with r²SCAN, the best at each charge that the defect held. A relaxation stops, often at its first step in the second functional, once it is predicted to gain under 4 meV more in the first or 8 meV in the second, and that gain is counted. One that runs out of steps may have up to 50 meV left. The size correction (after Kumagai and Oba) uses a static permittivity of 24 to 31 by axis.", "Only its likeliest places were calculated, so a lower one may have been missed. Only the nearest neighbours are listed, so longer bonds may be left out. HSE06 often makes so wide a gap too narrow, by a few tenths of an eV or, in the widest, by over 2 eV, so levels may lie further from one edge or both than is given, and one just inside the true gap may be missed. The edges' error also passes into the formation energies of charged states, and of those with a shallow or localised carrier.", "The remaining notes are on the crystal's structure and ground state.", "The gap in r²SCAN is typically 20 to 30% too narrow, by our tests."], "caution": "Some of these results are doubtful; see the notes after them.", "values": {"host_band_gap_eV": 4.95, "stable_charges": [1, -1], "transition_levels": [{"charges": "+1/-1", "above_valence_band_eV": 3.05, "below_conduction_band_eV": 1.91}], "formation_energy_with_fermi_level_at_valence_band_top_eV": {"+1": -1.46, "-1": 4.63}, "formation_energy_with_fermi_level_in_mid_gap_eV": 1.01, "growth_for_these_energies": {"favours_the_defect": "most", "chemical_potentials_from_elements_at_0_K_eV": {"H": -0.71}, "in_equilibrium_with": ["H₂ gas at 1000 K and 1 bar"]}}, "structure": {"cell": {"a": 5.789, "c": 23.816}, "sites": [["Ba", "3a", 0, 0, 0], ["Ba", "6c", 0, 0, 0.4211], ["Sc", "6c", 0, 0, 0.1577], ["Sc", "6c", 0, 0, 0.2821], ["O", "9e", 0.5, 0, 0], ["O", "18h", 0.1614, 0.8386, 0.7769]], "relaxed_in": "r²SCAN", "starting_structure": "a calculated one, made by putting other elements into a structure from the Materials Project or the Crystallography Open Database and relaxing it with the learned potential PET-OMat"}, "ground_state": {"method": "r²SCAN", "program": "our DFT code", "energy_above_hull_meV_per_atom": 0, "magnetic_order": "none"}, "notes_on_the_results": {"notes": ["Aligned by the mean electrostatic potential, HSE06's valence-band top lies 0.68 eV below r²SCAN's, and its conduction-band bottom 0.35 eV above r²SCAN's, whose gap is 3.92 eV with the supercell's settings. Unless it is said below, a deep level stays put while those edges move, so its depth changes by that edge's shift.", "The formation energies and levels are from single points in our DFT code with r²SCAN, at the same k-point, on the structures that VASP relaxed: the perfect cell's and the defect's at charges of +1, 0 and −1, and also as the trapped electron distorts it. The elements' energies are our DFT code's too, as the chemical potentials are. The structures, the spins and the orbitals that decide which states count are VASP's. So are r²SCAN's own gap and band edges above.", "The level (+1/−1) takes more than one electron at once (negative U), and there the charge 0 lies 1.20 eV higher with its electron self-trapped (and its self-interaction taken out).", "At a charge of +1, it has 1 O at 0.99 Å. At a charge of −1, it has 2 Sc at 2.17 Å, 2 O at 2.33 Å and 2 Ba at 2.38 Å.", "These further numbers aren't settled. The distortion that traps the electron costs 0.80 eV, so that its light would peak at 3.45 eV.", "With the Fermi level at the valence-band top, the formation energy is 2.78 eV at a charge of 0. By these runs that charge is never stable.", "H₂ is taken as no richer than at 1000 K and 1 bar, and all else is at 0 K. Steam and hydrogen's other gaseous compounds are counted only as solids at 0 K, so in a crystal that hydrogen reduces easily the true formation energy is higher. With the Fermi level less than 1.46 eV above the valence-band top, or less than 0.32 eV below the conduction-band bottom, its energy is below zero, so it would form until it had pushed the Fermi level back."]}, "run_times": {"this_property": ["Our DFT code, r²SCAN single point, 6 runs: from 5 s (16 atoms, 49 k-points) to 46 s (65 atoms, 1 k-point, spin-polarised) on 4 vCPUs, summing to 2.5 min.", "Our DFT code, HSE06 single point with band energies (16 atoms, 25 k-points, bands at 4 k-points): 52 s on 16 vCPUs (AMD EPYC).", "Our DFT code, r²SCAN single point with band energies, 2 runs (16 atoms, 108 k-points): 9 s (bands at 4 k-points) and 17 s (bands at 14 k-points) on 4 vCPUs.", "Our DFT code, r²SCAN DFPT Γ-point phonons, permittivity and Born charges with their ground state (16 atoms, 49 k-points, further k-points of its own for the field's response): 27 s on 16 vCPUs (AMD EPYC).", "pydefect, finite-size charge corrections, 17 runs: 2 to 4 s each on 4 vCPUs (AMD EPYC), summing to 39 s.", "Its runs, timed or not, include those on the perfect crystal, and any on an element, but not those behind its hull of competing phases."]}}